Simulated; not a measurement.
{"material": "amorphous Zr₆₆Ta₃₄", "family": "amorphous metals", "design": {"base": "Zr", "second": "Ta", "second_percent": 34, "third": null, "third_percent": 0, "fourth": null, "fourth_percent": 0}, "nominal_atomic_percent": {"Ta": 34.0, "Zr": 66.0}, "method": "One cell of this glass, which learned potentials quenched from the melt and DFT then relaxed. One cell's values scatter about the glass's. So fast a quench leaves more disorder than a real glass has, and the composition may really crystallise or unmix. VASP then calculated the cells in r²SCAN at one k-point, without spin. A cell counts as relaxed if no force is over 0.15 eV/Å. For the moduli, our DFT code relaxed the atoms of this cell further, to a tolerance of 0.01 eV/Å, in r²SCAN at one k-point, at VASP's volume and with spin treated as in VASP. No atom moved by more than 0.12 Å. Our DFT code then relaxed the atoms again under each of six strains, at ±1%. A cell gives no moduli if an atom then moves by over 0.15 Å. One k-point is coarse for a metal, so a finer mesh could move the moduli either way. The moduli are Voigt's averages, an upper bound. Neighbours are counted within the mean of their solid-angle shells, and their means are over the atoms. The mean bond length averages each kind of bond's median. The formation energy is from the elements' crystals and molecules, whose runs had their own cutoff and k-meshes, with no correction.", "check_against_measurements": {"summary": "Against measurements on amorphous metals, this method's mean error, and its root-mean-square error in a change, were: density 3% high and 9% (31 cases); Young's modulus 9% low and 17% (58 cases, and 2 with no value). Over amorphous materials of all sorts, they were 1% high and 2% for 50 bond lengths, and 1% high and 13% for 53 coordination numbers. No formation energy or thermal conductivity was compared. Magnetisations were compared almost only for alloys rich in Fe, Co and Ni. The spins start parallel, so a dilute alloy can keep a moment here and really be no ferromagnet, as Co₄₅Y₅₅ did, with 0.12 T. Moduli for which DFT relaxed the atoms under strain, as here, weren't compared with measurements. In those that were, a learned potential proposed how the atoms shift, which relaxes them less fully, and so gives stiffer values. So this record's method is probably further below measured moduli, on average, than that comparison shows.", "properties": {"density": {"bar": "missed, with an error in a change of 9%, against a bar of 5.5% and 80% for predicting no change", "least_change_taken_as_resolved": "10%"}, "Young's modulus": {"bar": "unchecked", "least_change_taken_as_resolved": "22%"}}}, "known_limit": "The mean bond length averages each kind of bond's median length, by their numbers. So it isn't a true mean, and can't show a tail of long bonds.", "atoms_in_the_cell": {"Ta": 34, "Zr": 66}, "density_g_per_cm3": 9.364, "youngs_modulus_gpa": 67.305, "mean_coordination": 12.32, "mean_bond_length_angstrom": 3.134, "formation_energy_ev_per_atom": 0.164, "bulk_modulus_gpa": 109.927, "shear_modulus_gpa": 24.073, "failures": [], "structure_from_the_learned_potential": {"cubic_cell_side_angstrom": 12.949, "positions_angstrom": {"Ta": [[3.184, 4.199, 5.739], [10.786, 9.016, 1.251], [1.202, 2.181, 6.523], [1.9, 0.318, 12.16], [10.004, 0.685, 12.721], [8.824, 9.739, 10.004], [4.799, 12.784, 2.506], [11.478, 2.731, 5.544], [7.558, 7.316, 4.478], [0.547, 11.618, 10.368], [0.829, 10.078, 5.958], [10.605, 11.852, 10.586], [10.326, 6.045, 4.908], [9.117, 10.81, 12.871], [10.928, 10.885, 5.749], [4.667, 6.809, 4.71], [1.631, 0.131, 2.201], [6.026, 9.863, 10.85], [7.967, 10.299, 5.266], [5.656, 2.489, 1.1], [0.882, 2.625, 3.7], [12.837, 1.782, 0.95], [9.611, 1.477, 9.975], [10.156, 8.717, 4.046], [8.058, 9.187, 2.281], [12.37, 5.43, 10.632], [7.626, 2.297, 11.752], [4.413, 5.265, 10.299], [7.33, 11.793, 3.161], [1.599, 1.305, 9.366], [5.957, 12.497, 5.419], [6.915, 1.662, 3.52], [12.316, 1.101, 11.088], [6.165, 8.202, 6.645]], "Zr": [[5.846, 4.387, 3.506], [11.6, 0.426, 7.891], [9.171, 6.398, 2.219], [12.588, 0.113, 4.576], [6.038, 6.956, 1.93], [9.204, 8.459, 6.995], [12.363, 11.694, 0.306], [3.943, 4.94, 0.25], [3.055, 7.583, 1.379], [6.485, 0.876, 8.654], [6.989, 7.211, 9.54], [2.244, 8.495, 3.99], [11.103, 6.43, 12.863], [8.399, 3.463, 1.411], [11.613, 10.104, 8.403], [7.956, 5.616, 6.921], [0.567, 8.645, 0.527], [1.267, 12.208, 7.407], [6.775, 3.781, 9.262], [5.023, 5.566, 7.435], [2.856, 10.679, 1.557], [3.839, 10.063, 6.479], [2.887, 9.969, 11.695], [0.786, 4.984, 0.807], [4.117, 8.132, 9.166], [12.213, 7.923, 5.935], [6.931, 5.09, 12.241], [0.339, 5.005, 5.52], [8.809, 3.698, 4.518], [11.72, 9.144, 11.258], [7.495, 0.316, 0.915], [10.295, 1.479, 2.729], [1.96, 6.814, 11.246], [4.714, 12.701, 12.587], [12.186, 3.117, 8.818], [9.051, 0.444, 5.325], [7.557, 12.338, 10.912], [1.836, 4.843, 8.506], [11.48, 4.169, 2.721], [6.365, 10.597, 8.146], [2.835, 2.415, 1.175], [5.048, 7.562, 12.022], [1.491, 3.398, 11.359], [12.487, 7.009, 2.944], [0.087, 7.326, 8.733], [5.34, 9.614, 3.749], [2.661, 5.146, 3.181], [1.768, 9.647, 8.81], [5.911, 10.234, 0.746], [6.195, 2.693, 6.197], [9.152, 2.613, 7.472], [8.269, 8.019, 12.354], [3.909, 0.399, 7.008], [8.986, 11.916, 7.931], [2.457, 7.208, 6.606], [2.692, 11.897, 4.529], [10.099, 7.246, 9.686], [12.873, 10.26, 3.216], [10.157, 11.483, 2.78], [3.916, 2.86, 8.367], [4.52, 2.306, 11.212], [3.845, 1.904, 4.181], [10.948, 5.305, 7.549], [11.017, 3.436, 12.446], [3.771, 12.086, 9.769], [9.398, 4.53, 10.27]]}}, "structure_relaxed_by_dft": {"cubic_cell_side_angstrom": 12.924, "positions_angstrom": {"Ta": [[3.191, 4.186, 5.833], [10.803, 9.017, 1.21], [1.235, 2.188, 6.459], [1.816, 0.328, 12.102], [9.897, 0.726, 12.593], [8.552, 9.747, 9.622], [4.829, 12.626, 2.553], [11.575, 2.84, 5.595], [7.566, 7.283, 4.513], [0.361, 11.605, 10.271], [0.889, 10.061, 5.843], [10.398, 11.786, 10.537], [10.384, 5.975, 4.978], [9.126, 10.991, 0.178], [11.009, 10.909, 5.761], [4.695, 6.804, 4.806], [1.553, 12.88, 2.022], [5.65, 9.948, 10.715], [8.025, 10.288, 5.215], [5.495, 2.532, 1.402], [1.0, 2.557, 3.705], [12.795, 1.781, 0.949], [9.431, 1.48, 9.944], [10.18, 8.65, 4.052], [8.077, 9.136, 2.298], [12.406, 5.443, 10.659], [7.443, 2.359, 11.718], [4.526, 5.283, 10.266], [7.488, 11.767, 3.014], [1.537, 1.24, 9.314], [5.972, 12.402, 5.298], [6.936, 1.627, 3.565], [12.21, 1.126, 11.039], [6.244, 8.248, 6.686]], "Zr": [[6.085, 4.451, 3.737], [11.516, 0.441, 7.93], [9.162, 6.355, 2.246], [12.428, 0.177, 4.408], [5.964, 6.954, 1.992], [9.251, 8.364, 6.922], [12.267, 11.658, 0.251], [4.089, 4.922, 0.327], [2.955, 7.438, 1.368], [6.277, 0.899, 8.95], [6.94, 7.119, 9.484], [2.194, 8.196, 4.026], [10.996, 6.455, 12.766], [8.291, 3.534, 1.406], [11.513, 10.13, 8.304], [8.094, 5.519, 6.957], [0.526, 8.566, 0.411], [1.05, 12.245, 7.202], [6.81, 3.736, 9.226], [5.128, 5.487, 7.377], [2.954, 10.426, 1.767], [3.837, 9.991, 6.211], [2.755, 10.099, 11.764], [0.806, 4.931, 0.955], [4.094, 8.011, 9.12], [12.271, 7.872, 5.954], [7.092, 5.28, 12.212], [0.496, 5.051, 5.406], [8.948, 3.614, 4.413], [11.516, 9.23, 11.201], [7.269, 0.432, 0.843], [10.076, 1.356, 2.525], [2.095, 6.667, 11.341], [4.591, 12.759, 12.593], [12.199, 3.121, 8.846], [9.083, 0.401, 5.268], [7.451, 12.142, 10.994], [1.882, 4.876, 8.6], [11.453, 3.991, 2.707], [6.093, 10.757, 8.046], [2.801, 2.348, 1.24], [5.112, 7.626, 12.038], [1.436, 3.374, 11.374], [12.364, 6.9, 2.879], [0.189, 7.595, 9.003], [5.431, 9.602, 3.676], [2.949, 4.953, 3.197], [2.001, 9.896, 8.684], [5.91, 10.298, 0.693], [6.359, 2.42, 6.312], [9.305, 2.605, 7.452], [8.314, 8.297, 12.226], [3.881, 0.217, 6.967], [8.809, 12.027, 7.89], [2.45, 7.222, 6.732], [2.525, 12.067, 4.409], [10.02, 7.254, 9.638], [12.907, 10.114, 3.141], [10.283, 11.394, 2.929], [3.914, 2.752, 8.27], [4.422, 2.44, 11.271], [4.016, 1.936, 4.241], [11.212, 5.386, 7.595], [10.97, 3.44, 12.44], [3.736, 12.161, 9.791], [9.427, 4.482, 10.142]]}}, "run_times": ["tight r²SCAN relaxation in our DFT code, 5 runs (100 atoms): 42 to 311 s each on 16 vCPUs (AMD EPYC, Intel Xeon).", "r²SCAN relaxations in our DFT code at a strain of each sign, 16 runs (100 atoms): 79 to 202 s each on 16 vCPUs (AMD EPYC, Intel Xeon)."]}